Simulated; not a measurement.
{"series": "Sb on Mg in MgZnO₂", "what_changes": "the dopant's concentration, and with it the shape of its ordered array", "about": "These values are gathered from the members' own records, and the series may have further members that aren't given here. A pair of members is compared in the methods that have both. The methods disagree on it if two put it in opposite orders, each by more than any stated margin, and it's otherwise too close to tell if one is within that margin. Signs are counted likewise. A percentage is null where the mean size is within the margin. Agreement between methods doesn't show that they're right.", "quantities": [{"quantity": "free electrons for each dopant, with holes negative", "methods_and_checks": ["Plane-wave PAW calculations in VASP 6.6.1 (our patched build) of ordered supercells with the undoped lattice, on r²SCAN's structures (with rVV10 in a layered host), with no spin–orbit coupling. Our own script unfolds their bands onto the host's."], "members": [{"member": "3.12% of the Mg sites (6.6×10²⁰ cm⁻³)", "note": "In TASK it mixes so much with the band that its mass is rough.", "r²SCAN": 1.0, "TASK": 1.0, "LAK": 1.0}, {"member": "6.25% of the Mg sites (1.3×10²¹ cm⁻³)", "note": "Another site or form lies close, and the other methods might prefer it. In HSE06, r²SCAN, TASK and LAK its effect on the Fermi level is uncertain. In HSE06 a band edge isn't well defined. In HSE06, r²SCAN, TASK and LAK it mixes so much with the band that its mass is rough.", "HSE06": 1.0, "r²SCAN": 1.0, "TASK": 1.0, "LAK": 1.0}, {"member": "12.5% of the Mg sites (2.6×10²¹ cm⁻³)", "note": "Here the host is distorted throughout the cell, which changes its bands too. Another site or form lies close, and the other methods might prefer it. In HSE06, r²SCAN, TASK and LAK it has a moment. In HSE06, r²SCAN, TASK and LAK a band edge isn't well defined.", "HSE06": 0.0, "r²SCAN": 0.0, "TASK": 0.0, "LAK": 0.0}], "agreement": {"margin": 0.15, "all methods": {"on_each_member's_sign": {"agree": 2, "disagree": 0, "too_close_to_tell": 1}, "on_each_pair's_order": {"agree": 2, "disagree": 0, "too_close_to_tell": 1}}, "TASK against r²SCAN": {"on_each_member's_sign": {"agree": 2, "disagree": 0, "too_close_to_tell": 1}, "on_each_pair's_order": {"agree": 2, "disagree": 0, "too_close_to_tell": 1}, "mean_difference": 0.0, "mean_absolute_difference_as_percent_of_the_mean_size": 0.0, "mean_absolute_difference_in_changes_between_members_as_percent_of_their_mean_size": 0.0}, "LAK against r²SCAN": {"on_each_member's_sign": {"agree": 2, "disagree": 0, "too_close_to_tell": 1}, "on_each_pair's_order": {"agree": 2, "disagree": 0, "too_close_to_tell": 1}, "mean_difference": 0.0, "mean_absolute_difference_as_percent_of_the_mean_size": 0.0, "mean_absolute_difference_in_changes_between_members_as_percent_of_their_mean_size": 0.0}, "HSE06 against r²SCAN": {"on_each_member's_sign": {"agree": 1, "disagree": 0, "too_close_to_tell": 1}, "on_each_pair's_order": {"agree": 1, "disagree": 0}, "mean_difference": 0.0, "mean_absolute_difference_as_percent_of_the_mean_size": 0.0, "mean_absolute_difference_in_changes_between_members_as_percent_of_their_mean_size": 0.0}}}, {"quantity": "the change in the gap between the host's band edges, at the undoped lattice, in eV", "methods_and_checks": ["Plane-wave PAW calculations in VASP 6.6.1 (our patched build) of ordered supercells with the undoped lattice, on r²SCAN's structures (with rVV10 in a layered host), with no spin–orbit coupling. Our own script unfolds their bands onto the host's. None of these functionals has the carriers' dynamical screening, which narrows a real doped crystal's gap, and only the hybrid has part of their exchange. The gap's narrowing by carriers missed our check: for Si in β-Ga₂O₃ and Zn in GaAs, HSE06 gave only about 12% of that inferred from measurements, and the meta-GGAs about 5%. For 11 isovalent dopants in tetrahedral hosts and In₂O₃, HSE06's change of gap, with the lattice free, always had the measured sign, and a median error of 0.02 eV, or 18% (15 to 34% in the meta-GGAs). It missed our check on the differences between one host's dopants. The array's shape matters. For 147 dopants in two shapes of cell, scaled to one concentration, r²SCAN's change of gap differed by a median of 0.012 eV (28% of it), and for one in ten by over 0.04 eV, or more than its own size. The edges are the host's own, at Γ and at Γ, and each is the mean of any states that the dopant splits, at one k-point of the cell. Its own states, a split-off one or another valley may lie further into the gap."], "members": [{"member": "3.12% of the Mg sites (6.6×10²⁰ cm⁻³)", "note": "In TASK it mixes so much with the band that its mass is rough.", "r²SCAN": 0.148, "TASK": 0.073, "LAK": 0.15}, {"member": "6.25% of the Mg sites (1.3×10²¹ cm⁻³)", "note": "Another site or form lies close, and the other methods might prefer it. In HSE06, r²SCAN, TASK and LAK its effect on the Fermi level is uncertain. In HSE06 a band edge isn't well defined. In HSE06, r²SCAN, TASK and LAK it mixes so much with the band that its mass is rough.", "r²SCAN": 0.327, "TASK": 0.204, "LAK": 0.334}, {"member": "12.5% of the Mg sites (2.6×10²¹ cm⁻³)", "note": "Here the host is distorted throughout the cell, which changes its bands too. Another site or form lies close, and the other methods might prefer it. In HSE06, r²SCAN, TASK and LAK it has a moment. In HSE06, r²SCAN, TASK and LAK a band edge isn't well defined."}], "agreement": {"margin": 0.01, "all methods": {"on_each_member's_sign": {"agree": 2, "disagree": 0}, "on_each_pair's_order": {"agree": 1, "disagree": 0}}, "TASK against r²SCAN": {"on_each_member's_sign": {"agree": 2, "disagree": 0}, "on_each_pair's_order": {"agree": 1, "disagree": 0}, "mean_difference": -0.099, "mean_absolute_difference_as_percent_of_the_mean_size": 41.7, "mean_absolute_difference_in_changes_between_members_as_percent_of_their_mean_size": 26.8}, "LAK against r²SCAN": {"on_each_member's_sign": {"agree": 2, "disagree": 0}, "on_each_pair's_order": {"agree": 1, "disagree": 0}, "mean_difference": 0.0045, "mean_absolute_difference_as_percent_of_the_mean_size": 1.9, "mean_absolute_difference_in_changes_between_members_as_percent_of_their_mean_size": 2.8}}}, {"quantity": "the change in the gap once the lattice is free, in eV", "methods_and_checks": ["Plane-wave PAW calculations in VASP 6.6.1 (our patched build) of ordered supercells with the undoped lattice, on r²SCAN's structures (with rVV10 in a layered host), with no spin–orbit coupling. Our own script unfolds their bands onto the host's. None of these functionals has the carriers' dynamical screening, which narrows a real doped crystal's gap, and only the hybrid has part of their exchange. The gap's narrowing by carriers missed our check: for Si in β-Ga₂O₃ and Zn in GaAs, HSE06 gave only about 12% of that inferred from measurements, and the meta-GGAs about 5%. For 11 isovalent dopants in tetrahedral hosts and In₂O₃, HSE06's change of gap, with the lattice free, always had the measured sign, and a median error of 0.02 eV, or 18% (15 to 34% in the meta-GGAs). It missed our check on the differences between one host's dopants. The array's shape matters. For 147 dopants in two shapes of cell, scaled to one concentration, r²SCAN's change of gap differed by a median of 0.012 eV (28% of it), and for one in ten by over 0.04 eV, or more than its own size. The edges are the host's own, at Γ and at Γ, and each is the mean of any states that the dopant splits, at one k-point of the cell. Its own states, a split-off one or another valley may lie further into the gap. To that is added the undoped host's change of gap, in r²SCAN, under the strain that would free the doped cell."], "members": [{"member": "3.12% of the Mg sites (6.6×10²⁰ cm⁻³)", "note": "In TASK it mixes so much with the band that its mass is rough.", "r²SCAN": 0.113, "TASK": 0.038, "LAK": 0.114}, {"member": "6.25% of the Mg sites (1.3×10²¹ cm⁻³)", "note": "Another site or form lies close, and the other methods might prefer it. In HSE06, r²SCAN, TASK and LAK its effect on the Fermi level is uncertain. In HSE06 a band edge isn't well defined. In HSE06, r²SCAN, TASK and LAK it mixes so much with the band that its mass is rough.", "r²SCAN": 0.26, "TASK": 0.137, "LAK": 0.267}, {"member": "12.5% of the Mg sites (2.6×10²¹ cm⁻³)", "note": "Here the host is distorted throughout the cell, which changes its bands too. Another site or form lies close, and the other methods might prefer it. In HSE06, r²SCAN, TASK and LAK it has a moment. In HSE06, r²SCAN, TASK and LAK a band edge isn't well defined."}], "agreement": {"margin": 0.01, "all methods": {"on_each_member's_sign": {"agree": 2, "disagree": 0}, "on_each_pair's_order": {"agree": 1, "disagree": 0}}, "TASK against r²SCAN": {"on_each_member's_sign": {"agree": 2, "disagree": 0}, "on_each_pair's_order": {"agree": 1, "disagree": 0}, "mean_difference": -0.099, "mean_absolute_difference_as_percent_of_the_mean_size": 53.1, "mean_absolute_difference_in_changes_between_members_as_percent_of_their_mean_size": 32.7}, "LAK against r²SCAN": {"on_each_member's_sign": {"agree": 2, "disagree": 0}, "on_each_pair's_order": {"agree": 1, "disagree": 0}, "mean_difference": 0.004, "mean_absolute_difference_as_percent_of_the_mean_size": 2.1, "mean_absolute_difference_in_changes_between_members_as_percent_of_their_mean_size": 4.1}}}, {"quantity": "the Fermi level's depth into the conduction band, in eV", "methods_and_checks": ["Plane-wave PAW calculations in VASP 6.6.1 (our patched build) of ordered supercells with the undoped lattice, on r²SCAN's structures (with rVV10 in a layered host), with no spin–orbit coupling. Our own script unfolds their bands onto the host's. The rise of the absorption edge, or of the Fermi level over the valence edge, missed our check: for 10 donors in oxides and GaN, HSE06's was always above the measured one, by a median of 0.24 eV, or 82%, and the meta-GGAs' by 0.23 to 0.29 eV. It had the right order in 39 of the 41 pairs of one lab's samples that differ by over 0.05 eV. Between two shapes of cell, for 120 donors and acceptors in r²SCAN, the dopant's effect on the Fermi level differed by a median of 0.006 eV (2% of its depth), and for one in ten by over 0.04 eV (9%). Its effect on the mass differed by under 4% of the mass for nine in ten."], "members": [{"member": "3.12% of the Mg sites (6.6×10²⁰ cm⁻³)", "note": "In TASK it mixes so much with the band that its mass is rough.", "r²SCAN": 0.6, "TASK": 0.498, "LAK": 0.593}, {"member": "6.25% of the Mg sites (1.3×10²¹ cm⁻³)", "note": "Another site or form lies close, and the other methods might prefer it. In HSE06, r²SCAN, TASK and LAK its effect on the Fermi level is uncertain. In HSE06 a band edge isn't well defined. In HSE06, r²SCAN, TASK and LAK it mixes so much with the band that its mass is rough.", "HSE06": 0.731, "r²SCAN": 0.702, "TASK": 0.551, "LAK": 0.697}], "agreement": {"margin": 0.03, "all methods": {"on_each_member's_sign": {"agree": 2, "disagree": 0}, "on_each_pair's_order": {"agree": 1, "disagree": 0}}, "TASK against r²SCAN": {"on_each_member's_sign": {"agree": 2, "disagree": 0}, "on_each_pair's_order": {"agree": 1, "disagree": 0}, "mean_difference": -0.126, "mean_absolute_difference_as_percent_of_the_mean_size": 19.4, "mean_absolute_difference_in_changes_between_members_as_percent_of_their_mean_size": 48.0}, "LAK against r²SCAN": {"on_each_member's_sign": {"agree": 2, "disagree": 0}, "on_each_pair's_order": {"agree": 1, "disagree": 0}, "mean_difference": -0.006, "mean_absolute_difference_as_percent_of_the_mean_size": 0.9, "mean_absolute_difference_in_changes_between_members_as_percent_of_their_mean_size": 2.0}}}, {"quantity": "the electrons' optical mass, in free electron masses", "methods_and_checks": ["Plane-wave PAW calculations in VASP 6.6.1 (our patched build) of ordered supercells with the undoped lattice, on r²SCAN's structures (with rVV10 in a layered host), with no spin–orbit coupling. Our own script unfolds their bands onto the host's. The masses missed our check against measured plasma energies: for 10 pairs of host and dopant, HSE06's median error was 32%, and the meta-GGAs' 19 to 34%. In HSE06, Mo in In₂O₃ got no mass, and counts as a miss. P in Ge was within 1%, Sn in In₂O₃ about 10% too light, C in GaAs 45% too heavy, and Nb in SrTiO₃ 65% too light. Two labs' masses for Al in ZnO themselves differ by a factor of 1.8. Between two shapes of cell, for 120 donors and acceptors in r²SCAN, the dopant's effect on the Fermi level differed by a median of 0.006 eV (2% of its depth), and for one in ten by over 0.04 eV (9%). Its effect on the mass differed by under 4% of the mass for nine in ten."], "members": [{"member": "3.12% of the Mg sites (6.6×10²⁰ cm⁻³)", "note": "In TASK it mixes so much with the band that its mass is rough.", "r²SCAN": 0.514, "TASK": 0.645, "LAK": 0.515}, {"member": "6.25% of the Mg sites (1.3×10²¹ cm⁻³)", "note": "Another site or form lies close, and the other methods might prefer it. In HSE06, r²SCAN, TASK and LAK its effect on the Fermi level is uncertain. In HSE06 a band edge isn't well defined. In HSE06, r²SCAN, TASK and LAK it mixes so much with the band that its mass is rough.", "HSE06": 0.652, "r²SCAN": 0.689, "TASK": 0.883, "LAK": 0.688}], "agreement": {"margin": 0.05, "all methods": {"on_each_member's_sign": {"agree": 2, "disagree": 0}, "on_each_pair's_order": {"agree": 1, "disagree": 0}}, "TASK against r²SCAN": {"on_each_member's_sign": {"agree": 2, "disagree": 0}, "on_each_pair's_order": {"agree": 1, "disagree": 0}, "mean_difference": 0.163, "mean_absolute_difference_as_percent_of_the_mean_size": 27.0, "mean_absolute_difference_in_changes_between_members_as_percent_of_their_mean_size": 36.0}, "LAK against r²SCAN": {"on_each_member's_sign": {"agree": 2, "disagree": 0}, "on_each_pair's_order": {"agree": 1, "disagree": 0}, "mean_difference": 0.0, "mean_absolute_difference_as_percent_of_the_mean_size": 0.2, "mean_absolute_difference_in_changes_between_members_as_percent_of_their_mean_size": 1.1}}}, {"quantity": "the electrons' optical mass over that of the undoped host's rigid bands with as many, less one, in %", "methods_and_checks": ["Plane-wave PAW calculations in VASP 6.6.1 (our patched build) of ordered supercells with the undoped lattice, on r²SCAN's structures (with rVV10 in a layered host), with no spin–orbit coupling. Our own script unfolds their bands onto the host's. Between two shapes of cell, for 120 donors and acceptors in r²SCAN, the dopant's effect on the Fermi level differed by a median of 0.006 eV (2% of its depth), and for one in ten by over 0.04 eV (9%). Its effect on the mass differed by under 4% of the mass for nine in ten."], "members": [{"member": "3.12% of the Mg sites (6.6×10²⁰ cm⁻³)", "note": "In TASK it mixes so much with the band that its mass is rough.", "r²SCAN": 17.0, "TASK": 41.0, "LAK": 17.0}, {"member": "6.25% of the Mg sites (1.3×10²¹ cm⁻³)", "note": "Another site or form lies close, and the other methods might prefer it. In HSE06, r²SCAN, TASK and LAK its effect on the Fermi level is uncertain. In HSE06 a band edge isn't well defined. In HSE06, r²SCAN, TASK and LAK it mixes so much with the band that its mass is rough.", "HSE06": 34.0, "r²SCAN": 36.0, "TASK": 71.0, "LAK": 36.0}], "agreement": {"margin": 8.0, "all methods": {"on_each_member's_sign": {"agree": 2, "disagree": 0}, "on_each_pair's_order": {"agree": 1, "disagree": 0}}, "TASK against r²SCAN": {"on_each_member's_sign": {"agree": 2, "disagree": 0}, "on_each_pair's_order": {"agree": 1, "disagree": 0}, "mean_difference": 29.5, "mean_absolute_difference_as_percent_of_the_mean_size": 111.3, "mean_absolute_difference_in_changes_between_members_as_percent_of_their_mean_size": 57.9}, "LAK against r²SCAN": {"on_each_member's_sign": {"agree": 2, "disagree": 0}, "on_each_pair's_order": {"agree": 1, "disagree": 0}, "mean_difference": 0.0, "mean_absolute_difference_as_percent_of_the_mean_size": 0.0, "mean_absolute_difference_in_changes_between_members_as_percent_of_their_mean_size": 0.0}}}, {"quantity": "the rise of the vertical absorption edge with electrons, at the undoped lattice, in eV", "methods_and_checks": ["Plane-wave PAW calculations in VASP 6.6.1 (our patched build) of ordered supercells with the undoped lattice, on r²SCAN's structures (with rVV10 in a layered host), with no spin–orbit coupling. Our own script unfolds their bands onto the host's. None of these functionals has the carriers' dynamical screening, which narrows a real doped crystal's gap, and only the hybrid has part of their exchange. The rise of the absorption edge, or of the Fermi level over the valence edge, missed our check: for 10 donors in oxides and GaN, HSE06's was always above the measured one, by a median of 0.24 eV, or 82%, and the meta-GGAs' by 0.23 to 0.29 eV. It had the right order in 39 of the 41 pairs of one lab's samples that differ by over 0.05 eV."], "members": [{"member": "3.12% of the Mg sites (6.6×10²⁰ cm⁻³)", "note": "In TASK it mixes so much with the band that its mass is rough.", "r²SCAN": 0.754, "TASK": 0.576, "LAK": 0.746}, {"member": "6.25% of the Mg sites (1.3×10²¹ cm⁻³)", "note": "Another site or form lies close, and the other methods might prefer it. In HSE06, r²SCAN, TASK and LAK its effect on the Fermi level is uncertain. In HSE06 a band edge isn't well defined. In HSE06, r²SCAN, TASK and LAK it mixes so much with the band that its mass is rough.", "r²SCAN": 1.04, "TASK": 0.763, "LAK": 1.038}], "agreement": {"margin": 0.03, "all methods": {"on_each_member's_sign": {"agree": 2, "disagree": 0}, "on_each_pair's_order": {"agree": 1, "disagree": 0}}, "TASK against r²SCAN": {"on_each_member's_sign": {"agree": 2, "disagree": 0}, "on_each_pair's_order": {"agree": 1, "disagree": 0}, "mean_difference": -0.228, "mean_absolute_difference_as_percent_of_the_mean_size": 25.4, "mean_absolute_difference_in_changes_between_members_as_percent_of_their_mean_size": 34.6}, "LAK against r²SCAN": {"on_each_member's_sign": {"agree": 2, "disagree": 0}, "on_each_pair's_order": {"agree": 1, "disagree": 0}, "mean_difference": -0.005, "mean_absolute_difference_as_percent_of_the_mean_size": 0.6, "mean_absolute_difference_in_changes_between_members_as_percent_of_their_mean_size": 2.1}}}, {"quantity": "the lattice's mean linear strain over the dopants' density, in Å³", "methods_and_checks": ["r²SCAN in VASP 6.6.1 (our patched build): the stress of an ordered supercell, relaxed at the undoped lattice, over the host's stiffness. Against measured lattices, for 17 dopants in Si, Ge, diamond, GaAs, GaSb and two oxides, the median error in the strain over the dopants' density was 0.25 Å³, or 9%, with every sign right, which passed our check. In those oxides, Nb's in SrTiO₃ was 1% too large, and Sn's in In₂O₃ 37% too small. It has no layered host."], "members": [{"member": "3.12% of the Mg sites (6.6×10²⁰ cm⁻³)", "note": "In TASK it mixes so much with the band that its mass is rough.", "r²SCAN": 4.76}, {"member": "6.25% of the Mg sites (1.3×10²¹ cm⁻³)", "note": "Another site or form lies close, and the other methods might prefer it. In HSE06, r²SCAN, TASK and LAK its effect on the Fermi level is uncertain. In HSE06 a band edge isn't well defined. In HSE06, r²SCAN, TASK and LAK it mixes so much with the band that its mass is rough.", "r²SCAN": 4.48}, {"member": "12.5% of the Mg sites (2.6×10²¹ cm⁻³)", "note": "Here the host is distorted throughout the cell, which changes its bands too. Another site or form lies close, and the other methods might prefer it. In HSE06, r²SCAN, TASK and LAK it has a moment. In HSE06, r²SCAN, TASK and LAK a band edge isn't well defined.", "r²SCAN": 3.2}]}]}